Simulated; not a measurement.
{"formula": "ZnGeP2", "space_group": "P-4m2", "property": "band gap", "method": {"name": "HSE06, without phonons or spin–orbit coupling, but for the values that name the coupling", "program": "dft"}, "values": {"band_gap_eV": 0.93, "gap_type": "indirect", "valence_top_at": "Γ", "conduction_bottom_at": "R", "least_direct_gap_eV": 1.12, "least_direct_gap_at": "Γ", "band_gap_with_spin_orbit_eV": 0.91}, "measured": ["Measured on ZnGeP2 (I-42d): band gap 2.2 eV.", "Measured on ZnGeP2 (I-42d): band gap 2.1 eV (single crystal, 300 K).", "Measured on ZnGeP2 (phase not stated): smallest direct gap 2.46 eV (120 K, thermoreflectance).", "Measured on ZnGeP2 (chalcopyrite, I-42d): smallest direct gap 2.37 eV (300 K, A transition, pseudodirect material)."], "structure": {"cell": {"a": 3.806, "c": 5.483}, "sites": [["Zn", "1a", 0, 0, 0], ["Ge", "1c", 0.5, 0.5, 0.5], ["P", "2g", 0, 0.5, 0.247]], "relaxed_in": "r²SCAN", "starting_structure": "a calculated one from the Materials Project"}, "ground_state": {"method": "r²SCAN", "program": "dft", "energy_above_hull_meV_per_atom": 28, "band_gap_eV": 0.45, "magnetic_order": "none"}, "notes_on_the_results": {"notes": ["The gap with spin–orbit coupling is HSE06's, less the 0.02 eV that the coupling takes from the gap in r²SCAN on this structure.", "The remaining notes are on the crystal's structure and ground state.", "The crystal lies 28 meV per atom above another structure of this formula, a measured one (COD 2310649) in space group I-42d."], "on_the_method": {"known_error": "In our tests on 27 semiconductors to which it gave under 1 eV, HSE06 missed the measured gap by 0.2 eV on average."}}, "run_times": {"this_property": ["HSE06 single point with band energies (4 atoms, 245 k-points, bands at 2 k-points): 13 s on 16 vCPUs (AMD EPYC).", "r²SCAN+SOC single point with band energies (4 atoms, 245 k-points, with a search for the band edges over many further k-points): 9 s on 16 vCPUs (AMD EPYC).", "Together these used 5.9 vCPU-minutes.", "Of these, the runs added for a study of the band edges with spin–orbit coupling (methods run: r²SCAN+SOC) used 2.4 vCPU-minutes.", "A calculation may also rest on runs that weren't added for it."]}}